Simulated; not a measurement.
{"formula": "YHBr3", "space_group": "P2/c", "property": "electric field gradients and quadrupole couplings", "method": {"name": "r²SCAN+rVV10", "program": "dft", "known_error": "In our tests on 74 crystals, 83 quadrupole couplings of various elements lay typically 10% from the measured ones, and within 25% four times in five, though small ones can be far off."}, "notes": ["The gradients are for atoms at rest. Vzz is the tensor's principal value of largest size. A coupling is the size of eQVzz/h, for the isotope's tabulated quadrupole moment Q (Stone, IAEA, INDC(NDS)-0833, 2021). A site's number counts its element's sites in the structure's order.", "Our tests had no ²H.", "The remaining notes are on the crystal's structure and ground state.", "The gap of a halide in r²SCAN+rVV10 is typically 25 to 35% too narrow, by our tests."], "caution": "Some of these results are doubtful; see the notes after them.", "values": {"sites": {"Y": {"Vzz_1e21_V_per_m2": 4.86, "asymmetry": 0.51}, "H": {"Vzz_1e21_V_per_m2": 3.19, "asymmetry": 0.01, "isotope": "2H", "quadrupole_coupling_size_MHz": 0.221, "highest_NQR_line_MHz": 0.166}, "Br1": {"Vzz_1e21_V_per_m2": -7.16, "asymmetry": 0.91, "Vzz_axis": "at 90° to its shortest bond (to Y)", "isotope": "79Br", "quadrupole_coupling_size_MHz": 53.4, "highest_NQR_line_MHz": 30.2}, "Br2": {"Vzz_1e21_V_per_m2": -8.48, "asymmetry": 0.55, "Vzz_axis": "at 89° to its shortest bond (to Y)", "isotope": "79Br", "quadrupole_coupling_size_MHz": 63.3, "highest_NQR_line_MHz": 33.2}, "Br3": {"Vzz_1e21_V_per_m2": -9.03, "asymmetry": 0.72, "Vzz_axis": "at 85° to its shortest bond (to Y)", "isotope": "79Br", "quadrupole_coupling_size_MHz": 67.4, "highest_NQR_line_MHz": 36.5}}}, "structure": {"cell": {"a": 7.096, "b": 7.263, "c": 13.247, "beta": 108.93}, "sites": [["Y", "4g", 0.0002, 0.2514, 0.0875], ["H", "4g", 0.0548, 0.2992, 0.7549], ["Br", "4g", 0.2414, 0.0614, -0.0031], ["Br", "4g", 0.2566, 0.4471, 0.5782], ["Br", "4g", 0.2691, 0.2506, 0.2957]], "relaxed_in": "r²SCAN+rVV10", "starting_structure": "a calculated one from the Alexandria database"}, "ground_state": {"method": "r²SCAN+rVV10", "program": "dft", "energy_above_hull_meV_per_atom": 59, "magnetic_order": "none"}, "notes_on_the_results": {"notes": ["By Löwdin's projections, Br1's p orbital along the axis of Vzz holds 1.86 electrons, and the two across it 1.77 each on average; Br2's p orbital along the axis of Vzz holds 1.86 electrons, and the two across it 1.77 each on average; Br3's p orbital along the axis of Vzz holds 1.86 electrons, and the two across it 1.77 each on average. These counts move charge from anions to cations, so they compare only between sites with like neighbours, and to about 0.03 electron. In our tests an imbalance of under 0.2 electron followed the gradient poorly.", "Where the asymmetry is near 1, Vzz's sign and axis say little.", "The remaining notes are on the crystal's structure and ground state.", "The crystal's relaxation moved far from the starting structure."]}, "run_times": {"this_property": ["r²SCAN+rVV10 single point with electric field gradients (20 atoms, 75 k-points): 13 s on 16 vCPUs (Intel Xeon).", "r²SCAN+rVV10 single point (20 atoms, 75 k-points): 26 s on 16 vCPUs (Intel Xeon).", "Together these used 10 vCPU-minutes."]}}